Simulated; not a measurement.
{"formula": "Ra2ZnGe2O7", "space_group": "P-42_1m", "property": "orbital make-up of the electronic states", "method": {"name": "r²SCAN, with Löwdin's projections of the states", "program": "our DFT code", "known_error": "In our tests on 61 crystals, our DFT code and VASP agreed within 0.05 eV on a centre and 1 point on a share nine times in ten, but another choice of orbitals often changes a share by 10 to 60% of itself, and typically moves a centre by 0.1 eV, or by 0.3 for an early metal's d and 0.7 for a metal's p."}, "notes": ["Our DFT code projects the states on free atoms' orbitals, made orthogonal by Löwdin's method, and our own script averages over energy, so counts and shares are approximate.", "A shell's centre is the mean energy of the middle 80% of its filled states, over all its element's atoms, and its marks are the means around their 10% and 90% points. Its count includes its share of the bonds, so a formally empty shell has one too.", "What a shell has below the lowest energy that is counted, as in the 2s bands of N, O and F, is left out, so its count can be short.", "In our tests against measurement (in arXiv:1505.05245 and arXiv:2007.11150), r²SCAN put the d states of Zn and Cd 1.6 to 3.2 eV too high.", "Energies are from the valence-band top, and states are counted down to −12 eV, or −17 for Zn 3d and Ge 4s. A shell may have gaps between its marks, so its centre is a mean and needn't be a level. Weight in a distant band can pull a mark far out, and the centre too.", "The shares of the highest filled and the lowest empty state are means over any states that are degenerate with them. Those within 0.3 eV can differ, since a flatter band nearby can outweigh that state.", "The empty d shell of Ra is projected on for the shares, and not for the counts.", "The d shell of Ra is wide enough to take in part of the neighbours' states, so its weight in the filled states can be too high.", "The values leave out spin–orbit coupling.", "The remaining notes are on the crystal's structure and ground state.", "Nearly all the compounds of Ra from which the hull is built are copies of like elements' compounds, so a missing competing phase is likelier than usual.", "The gap in r²SCAN is typically 20 to 30% too narrow, by our tests."], "caution": "Some of these results are doubtful; see the notes after them.", "values": {"filled_shells": {"Zn 3d": {"electrons_per_atom": 9.9, "centre_eV": -3.79, "lower_mark_eV": -4.5, "upper_mark_eV": -1.4}, "Ge 4s": {"electrons_per_atom": 0.5, "centre_eV": -6.57, "lower_mark_eV": -7.8, "upper_mark_eV": -4.4}, "Ge 4p": {"electrons_per_atom": 1.0, "centre_eV": -3.53, "lower_mark_eV": -5.8, "upper_mark_eV": -1.8}, "O 2p": {"electrons_per_atom": 5.2, "centre_eV": -1.9, "lower_mark_eV": -5.2, "upper_mark_eV": -0.4}}, "shares_within_0.3_eV_of_the_valence_band_top_percent": {"O 2p": 81, "Zn 3d": 14, "Ra 6d": 1, "the rest": 3}, "shares_within_0.3_eV_of_the_conduction_band_bottom_percent": {"Ge 4s": 11, "O 2p": 9, "Ra 6d": 3, "the rest": 78}, "shares_of_the_highest_filled_state_percent": {"O 2p": 80, "Zn 3d": 17, "the rest": 3}, "shares_of_the_lowest_empty_state_percent": {"Ge 4s": 10, "O 2p": 6, "Ra 6d": 3, "the rest": 81}}, "structure": {"cell": {"a": 8.456, "c": 5.719}, "sites": [["Ra", "4e", 0.1653, 0.6653, 0.4919], ["Zn", "2a", 0, 0, 0], ["Ge", "4e", 0.3594, 0.8594, 0.0354], ["O", "2c", 0, 0.5, 0.8511], ["O", "4e", 0.3613, 0.8613, 0.734], ["O", "8f", 0.079, 0.1848, 0.8223]], "relaxed_in": "r²SCAN", "starting_structure": "a guess, made by putting other elements into another crystal's structure, with its cell estimated from like compounds, by learned potentials and a fit to DFT's volumes"}, "ground_state": {"method": "r²SCAN", "program": "our DFT code", "energy_above_hull_meV_per_atom": 0, "magnetic_order": "none"}, "notes_on_the_results": {"notes": ["The rest of the states lies in shells that aren't named, such as most elements' outer s, or in no orbital, as between the atoms. At the conduction-band bottom it is so large that the named shells are a poor description. Most metals' empty p shells aren't projected on, so their neighbours' counts and shares take in part of that weight."]}, "run_times": {"this_property": ["Our DFT code, r²SCAN single point with density of states, 2 runs (24 atoms, 45 k-points, 490-point k-mesh for the density of states): 2.1 to 2.5 min each on 16 vCPUs (Intel Xeon).", "Of these, the runs added for the analysis of the shells (methods run: r²SCAN) used 33 vCPU-minutes.", "Of these, the runs added for the analysis of the band edges (methods run: r²SCAN) used 40 vCPU-minutes.", "A calculation may also rest on runs that weren't added for it."]}}